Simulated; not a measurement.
{"title": "Diffusion of O through HfC, as an interstitial", "series": ["Light impurities in HfC, between the sites", "O in conducting carbides, between the sites"], "method": "Plane-wave PAW DFT in VASP 6.6.1, in a neutral periodic cell of the ideal crystal, of fixed size, with no spin–orbit coupling. The supercells have no spin, though PBEsol tested the guest's main structures for a moment. The learned potentials PET-OMat-S 1.0 and PET-MAD-S 1.6 proposed structures and shaped the optimiser's steps, and give none of the values. r²SCAN relaxed them with quicker settings: a coarse 2×2×2 k-mesh, a smearing of 0.2 eV, a cutoff of 400 eV, and softer PAW datasets, some with fewer semicore shells. Those also gave the guest's force constants, by central differences with the host held still. Its final energies are single points at 500 eV, with the recommended or harder datasets, on a 5×5×5 mesh in the coarse mesh's density (Harris's energy), extrapolated from a smearing of 0.1 eV to none. For those each structure was given any symmetry that it had within 0.1 Å, and stretched to those datasets' lattice, which was relaxed at 800 eV. r²SCAN+rVV10, PBEsol and RPBE gave single points at those structures on the coarse mesh, stretched to each one's own lattice (for r²SCAN+rVV10 only to first order, by the pressure), and take r²SCAN's correction for the mesh and its force constants. Each relaxed its own gases and elements.", "search": "Between them the potentials found 27 forms and tried 216 paths. r²SCAN's runs on those that could matter numbered 41 for single points, 4 for relaxations and 8 for searches for saddles. Each new saddle that converged was followed down to its ends. Twenty random cases were searched again, harder and from another seed but with the same potentials. They gave no path that was over 0.02 eV (1%) lower. The guest may push out a host atom that stays near, but the crystal has no other defect. In a real film, grain boundaries are often much faster than the lattice.", "definitions": "A migration barrier is the highest saddle of the lowest path found on which the guest can travel without end in those directions, over its lowest form. Directions are on the conventional cell's three axes. The diffusivity is a lone interstitial's, from harmonic transition-state theory for each hop found, summed over the crystal's network of them. It counts only the guest's own vibrations, and leaves out the host's, tunnelling, recrossing, expansion, melting and changes of phase. The theory fails where a barrier is under a few kT, and an error of 0.1 eV is 0.75 decades at 400 °C. The activation energy and D₀ are those of the tangent to ln D against 1/kT. The permeability is the interstitials' steady flux times a film's thickness, with 1 bar of each named gas on one side and no guest on the other. It assumes a dilute solution, surfaces in equilibrium with the gases, and that no compound of the guest forms, so under a reactive gas it's only a coefficient, to be scaled down to the guest's real activity. A relaxation volume is the defect's swelling of the crystal at a fixed shape: the rise in the cell's pressure times its volume, over the bulk modulus for an even scaling of the perfect crystal. A free crystal's can differ much where the crystal is anisotropic or its atoms shift under pressure, and a small one even in sign. The strain energy is roughly what the even swelling would release, and hasn't been taken off.", "known_errors": "The main method was set against measurements of B, C, N or O in compounds: 1 of its activation energies was off by 8% (0.17 eV too high). That had too few cases for a verdict. Any other quantity here is unchecked. In tests, a still finer mesh moved barriers by up to 0.04 eV (3%) in eight cases, harder datasets at 600 eV by up to 0.01 eV (1%) in six, and a self-consistent density by as much in five. The fine mesh's own correction can be 0.2 eV (about 10%), so the path that the coarse one chose may not be quite the lowest. The cell's size wasn't tested. Relaxation volumes come from the coarse mesh, and were up to 12% off for five interstitials, and probably about 20% for copper's vacancy, though one doubtful test gave 50%. A hop that seemed to lie well under the highest had only one single point, which can miss its top.", "host": {"name": "HfC", "structure": "rock salt", "space_group": "Fm-3m (225)", "r²SCAN lattice constants, Å": [4.639, 4.639, 4.639], "r²SCAN bulk modulus, under a uniform stretch with no relaxation, GPa": 252, "supercell": "128 sites, about 13 Å or more from their images", "formation energy, eV per atom": {"r²SCAN": -1.16, "r²SCAN+rVV10": -1.17, "PBEsol": -1.01, "RPBE": -0.98}, "r²SCAN mean Bader charges, e": {"Hf": 2.0, "C": -2.0}}, "traps": "In r²SCAN, the C vacancy binds this guest by 5.54 eV. In r²SCAN, the Hf vacancy binds this guest by 5.63 eV. That vacancy isn't a plain one: when alone a host atom leaves its site, and with the guest a host atom leaves its site. With vacancies in equilibrium, r²SCAN has at most about 10^-29 of the guests as interstitials at 400 °C. So a measured diffusivity would be that much lower, unless the guest moves faster with vacancies, which wasn't calculated. Such traps lower the effective diffusivity, but not the steady permeation by interstitials.", "values": {"migration barrier in all three dimensions, eV": {"static": {"r²SCAN": 2.24, "r²SCAN+rVV10": 2.19, "PBEsol": 2.24, "RPBE": 2.13}, "with zero-point energies": {"r²SCAN": 2.25, "r²SCAN+rVV10": 2.2, "PBEsol": 2.25, "RPBE": 2.13}}, "agreement": "r²SCAN, r²SCAN+rVV10, PBEsol and RPBE put the lowest static barrier from 2.13 to 2.24 eV, a spread of 5% of r²SCAN's value.", "diffusivity": {"log₁₀ D, with D in m²/s": {"100 °C": {"r²SCAN": -38.3, "r²SCAN+rVV10": -37.7, "PBEsol": -38.1, "RPBE": -36.7}, "400 °C": {"r²SCAN": -24.8, "r²SCAN+rVV10": -24.5, "PBEsol": -24.5, "RPBE": -24.0}, "800 °C": {"r²SCAN": -18.6, "r²SCAN+rVV10": -18.4, "PBEsol": -18.3, "RPBE": -18.1}}, "activation energy at 400 °C, eV": {"r²SCAN": 2.23, "r²SCAN+rVV10": 2.18, "PBEsol": 2.24, "RPBE": 2.11}, "log₁₀ D₀ at 400 °C, with D₀ in m²/s": {"r²SCAN": -8.2, "r²SCAN+rVV10": -8.2, "PBEsol": -7.8, "RPBE": -8.2}}, "log₁₀ of the permeability, in atoms m⁻¹ s⁻¹": {"under O₂": {"100 °C": {"r²SCAN": -8.3, "r²SCAN+rVV10": -7.0, "PBEsol": -8.2, "RPBE": -13.7}, "400 °C": {"r²SCAN": 3.3, "r²SCAN+rVV10": 4.1, "PBEsol": 3.4, "RPBE": 0.3}, "800 °C": {"r²SCAN": 8.8, "r²SCAN+rVV10": 9.3, "PBEsol": 8.8, "RPBE": 6.9}}, "under H₂O and H₂": {"100 °C": {"r²SCAN": -36.6, "r²SCAN+rVV10": -35.3, "PBEsol": -38.5, "RPBE": -40.5}, "400 °C": {"r²SCAN": -11.2, "r²SCAN+rVV10": -10.5, "PBEsol": -12.3, "RPBE": -13.3}, "800 °C": {"r²SCAN": 0.7, "r²SCAN+rVV10": 1.2, "PBEsol": 0.1, "RPBE": -0.6}}}}, "the lowest form, in r²SCAN": {"form": "The guest is on a site of C, 0.1 Å from its centre. Site with no atom of its own within 0.7 Å: C (3.4 Å from the guest). An atom of C (2.8 Å from the guest) lies off the sites, or shares one. An atom of C (3.9 Å from the guest) lies off the sites, or shares one.", "guest's nearest atoms' distances, Å": {"Hf": [2.32, 2.32, 2.36, 2.36, 2.47, 2.51], "C": [2.83]}, "guest's Bader charge, e": -1.43, "guest's Bader volume, Å³": 11.7, "quanta of the guest's vibrations, meV": [42, 44, 46], "relaxation volume, Å³": 10.9, "strain energy of the fixed cell, eV": 0.06, "atoms around the guest (x y z from it, Å)": "Hf 0.08 2.31 0.00; Hf -2.32 -0.03 0.00; Hf 0.07 -0.05 2.36; Hf 0.07 -0.05 -2.36; Hf -0.24 -2.46 0.00; Hf 2.51 0.04 0.00; C 1.78 -2.20 0.00; C -2.22 2.26 0.00; C -2.23 -0.04 -2.30; C -2.23 -0.04 2.30; C 0.09 2.25 2.30; C 0.09 2.25 -2.30; C 2.39 2.25 0.00; C 0.04 -2.35 -2.31; C 0.04 -2.35 2.31; C 2.39 -0.06 2.29; C 2.39 -0.06 -2.29; C -2.36 -2.35 0.00"}, "the highest saddle for travel in all three dimensions, in r²SCAN": {"on a hop in which": "the guest moves 0.89 Å", "form": "The guest lies 1.72 Å from the nearest site, which is one of C.", "guest's nearest atoms' distances, Å": {"C": [1.92, 2.33, 2.33, 2.33], "Hf": [2.02, 2.02, 2.02, 2.25]}, "guest's Bader charge, e": -1.15, "guest's Bader volume, Å³": 7.7, "quanta of the guest's vibrations across the path, meV": [75, 75], "relaxation volume, Å³": 9.7, "strain energy of the fixed cell, eV": 0.05, "atoms around the guest (x y z from it, Å)": "C -1.11 -1.11 -1.11; Hf -1.04 -1.04 1.39; Hf -1.04 1.39 -1.04; Hf 1.39 -1.04 -1.04; Hf 1.30 1.30 1.30; C -1.10 1.45 1.45; C 1.45 -1.10 1.45; C 1.45 1.45 -1.10"}, "path": {"about": "These hops can be repeated without end, with any steps between forms that differ by under 0.35 Å, which are taken to have no barrier and aren't listed. Energies here are r²SCAN's with the quicker settings, which can be 0.1 eV or more off, over form A, which is the lowest. A form with no energy wasn't fully relaxed in DFT, and its shape may be a learned potential's. A is in none of these hops, so the barrier includes their forms' height over it, and reaching them from A may cost more.", "forms": {"A": {"energy, eV": 0.0, "form": "The guest is on a site of C, 0.1 Å from its centre. Site with no atom of its own within 0.7 Å: C (3.4 Å from the guest). An atom of C (2.8 Å from the guest) lies off the sites, or shares one. An atom of C (3.9 Å from the guest) lies off the sites, or shares one.", "guest's nearest atoms' distances, Å": {"Hf": [2.32, 2.32, 2.36, 2.36, 2.47, 2.51], "C": [2.83]}}, "B": {"energy, eV": null, "form": "The guest lies 1.11 Å from the nearest site, which is one of C.", "guest's nearest atoms' distances, Å": {"C": [1.38]}}, "C": {"energy, eV": null, "form": "The guest lies 2.0 Å from the nearest site, which is one of Hf.", "guest's nearest atoms' distances, Å": {"Hf": [2.05, 2.06, 2.06, 2.06], "C": [2.25, 2.25, 2.25, 2.25]}}}, "hops": [{"from": "B", "to": "C", "in which": "the guest moves 0.89 Å", "top, eV": 2.38}, {"from": "C", "to": "B", "in which": "the guest moves 0.89 Å", "top, eV": 2.38}, {"from": "B", "to": "B", "in which": "the guest moves 1.27 Å", "top, eV": 2.0}]}, "run_times": ["a perfect crystal, relaxed in r²SCAN in VASP, 4 runs (2 atoms): 63 to 262 s each on 32 vCPUs (AMD EPYC).", "a perfect crystal, relaxed in PBEsol in VASP, 3 runs (2 atoms): 49 to 167 s each on 32 vCPUs (AMD EPYC).", "a perfect crystal, relaxed in RPBE in VASP, 3 runs (2 atoms): 35 to 115 s each on 32 vCPUs (AMD EPYC, Intel Xeon).", "a perfect crystal, relaxed in r²SCAN+rVV10 in VASP, 3 runs (2 atoms): 68 to 176 s each on 32 vCPUs (AMD EPYC).", "a reference gas, relaxed in r²SCAN in VASP, with its vibrations, 3 runs (2 to 3 atoms): 197 to 478 s each on 16 vCPUs (AMD EPYC).", "a reference gas, relaxed in PBEsol in VASP, with its vibrations, 3 runs (2 to 3 atoms): 195 to 297 s each on 16 vCPUs (AMD EPYC, Intel Xeon).", "a reference gas, relaxed in RPBE in VASP, with its vibrations, 3 runs (2 to 3 atoms): 90 to 297 s each on 16 vCPUs (AMD EPYC, Intel Xeon).", "a reference gas, relaxed in r²SCAN+rVV10 in VASP, with its vibrations, 3 runs (2 to 3 atoms): 550 to 1,077 s each on 16 vCPUs (AMD EPYC).", "single points in r²SCAN and r²SCAN+rVV10 in VASP, with Bader charges by critic2, and r²SCAN's levels on the fine mesh, 5 runs (128 to 129 atoms): 3,107 to 8,948 s each on 32 vCPUs (AMD EPYC, Intel Xeon).", "a PBEsol single point in VASP, on the coarse mesh, 5 runs (128 to 129 atoms): 755 to 1,905 s each on 16 vCPUs (AMD EPYC).", "a RPBE single point in VASP, on the coarse mesh, 5 runs (128 to 129 atoms): 1,086 to 4,358 s each on 16 vCPUs (AMD EPYC, Intel Xeon).", "a search for forms and paths with the learned potential PET-OMat-S 1.0, which only proposes structures (129 atoms): 1,660 s on 8 vCPUs (Intel Xeon).", "a search for forms and paths with the learned potential PET-MAD-S 1.6, which only proposes structures (129 atoms): 3,227 s on 8 vCPUs (Intel Xeon).", "the choice of the next runs, with any further paths from the learned potential PET-OMat-S 1.0, 11 runs: 3 to 533 s each on 4 vCPUs (AMD EPYC, Intel Xeon).", "a r²SCAN single point in VASP, to screen a proposed structure, 41 runs (129 atoms): 739 to 5,667 s each on 16 vCPUs (AMD EPYC, Intel Xeon).", "a r²SCAN relaxation in VASP, with the guest's force constants, 4 runs (129 atoms): 2,669 to 7,176 s each on 32 vCPUs (AMD EPYC, Intel Xeon).", "a r²SCAN search for a saddle in VASP, with the guest's force constants and a descent to its ends, 5 runs (129 atoms): 1,308 to 6,615 s each on 32 vCPUs (AMD EPYC, Intel Xeon).", "a r²SCAN search for a saddle in VASP, from an elastic band, with the guest's force constants and a descent to its ends, 3 runs (129 atoms): 9,707 to 52,052 s each on 32 vCPUs (AMD EPYC, Intel Xeon).", "PBEsol single points in VASP, with and without spin, 2 runs (129 atoms): 1,604 to 2,463 s each on 16 vCPUs (AMD EPYC, Intel Xeon)."]}